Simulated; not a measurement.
{"reaction": "[MoO₃(OH)]⁻ + C₆H₆O ⇌ [MoO₃(C₆H₅O)]⁻ + H₂O", "what": "Exchange of hydroxide, oxide or water for C₆H₆O, to give Mo(VI) with 1 × phenolate, at a net charge of −1", "ligand": {"name": "phenolate", "as_a_neutral_molecule": "C₆H₆O", "SMILES_without_its_movable_protons,_and_with_its_donors_numbered": "[O-:1]c1ccccc1"}, "about": "An equilibrium in water at 25 °C and infinite dilution, of the sort that decides what wet etches, cleans and polishes dissolve and keep in solution. A complex here has one central atom, and is given in its lowest form found, with whatever number of bound waters that has. Ions and ligands are crossed to fill series, so many of these species would really precipitate, polymerise or react further, or form too slowly to be seen, and none of that is considered.", "series": ["Exchange of hydroxide, oxide or water for C₆H₆O, to give M(VI) with 1 × phenolate, at a net charge of −1", "Exchange of hydroxide, oxide or water for L, with a charge of 0, to give Mo(VI) with 1 × L, at a net charge of −1", "Exchange of hydroxide, oxide or water for C₆H₆O, to give Mo(VI) with n × phenolate, at a net charge of −1", "Exchange of hydroxide, oxide or water for C₆H₆O, to give Mo(VI) with 1 × phenolate, at a net charge of q"], "method": {"solvent": "There are two models of the water, both inside a continuum. The fuller one gives each solute 12 explicit outer waters, beyond any that are bound to its centre. The other has no outer waters. The continuum has no hydrogen bonds, and hydrates small or highly charged ions too weakly, so without outer waters a reaction that neutralises charge is often too favourable by many powers of ten.", "structures": "The learned potential OrbMol-v2, with a cheap continuum and corrections from DFT, searched the number of bound waters, the donors, the protons' places, the shape and the conformation. The lowest forms were then relaxed in B3LYP-D4 by PySCF, in C-PCM water with SMD's radii, with def2-SVP on H to F, def2-TZVP on heavier atoms (less the main groups' f functions), and diffuse functions on N, chalcogens and halogens. They were ranked by their free energy in ωB97M-V, the main method, less 8 kJ/mol for each bound water, which is our estimate of its gain from outer waters. The lowest was given outer waters, as were any close second and any likely form with one or two more bound waters, which may last only among outer ones. The lowest of those was then taken, by that method and the potential's vibrations, or by DFT's own where those were in doubt. It's used in every method. The model with no outer waters uses the form from which that cluster was begun, which needn't be its own lowest. Except under its clusters, a species is described below as it is with no outer waters.", "outer_waters": "The learned potential searched about 250 arrangements of the outer waters on that form, and B3LYP-D4 relaxed the whole of the likeliest cluster in which the solute keeps its protons and ligands. Its vibrations are from one-sided differences of DFT's forces, less the potential's estimate of their anharmonic error. A solute X has the chemical potential of X(H₂O)₁₂, less that of (H₂O)₁₂ at a twelfth of the liquid's concentration. One minimum so stands for the liquid's many arrangements. Bound waters may come off as it relaxes, which leaves more than 12 outer ones, and those further ones are subtracted at water's own chemical potential. The solute's conformation isn't searched again among the waters, so it may keep an inner hydrogen bond that they would really open. A free ligand, or an ion with only water's ligands, usually has the mean of two or three independent searches. Any CCSD(T) value with outer waters is ωB97M-V's, plus what CCSD(T) changes in the reaction without them, in which each proton is for this counted as H₃O⁺ less H₂O. There is none if a species has another form among the waters.", "free_energies": "All methods share the terms for nuclear motion: a rigid rotor with B3LYP-D4's unscaled harmonic vibrations, from differences of its forces, with Grimme's free-rotor entropy for modes under about 100 cm⁻¹. Small imaginary wavenumbers, which waters' nearly free turns often give, count as real. The terms include the spin's multiplicity and the symmetry number, which for a complex and its clusters is that of its donors on the nearest ideal polyhedron, halved if it's chiral and its ligand isn't. A linear complex has the whole molecule's, if that is larger. Other forms, conformers and orbital degeneracy aren't counted. Solutes are at 1 mol/L, and water is the pure liquid.", "stand_ins": "So it searched again, with a closed-shell element standing in for the centre, for the forms and outer waters of [MoO₃(OH)]⁻, and for the forms and outer waters of [MoO₃(C₆H₅O)]⁻. DFT relaxed both results with the real element, and the second was taken if it was clearly lower or a new form.", "energies": "Final energies are single points by PySCF, in the def2-TZVPD basis with density fitting, in SMD's continuum of water at 25 °C, with SMD18's radii for Br and I and at least 2 Å for each metal. Elements past Kr have def2's scalar-relativistic core potentials, and there is no other relativity, no spin–orbit coupling and no counterpoise correction. The second continuum is C-PCM, with 1.2 times the van der Waals radii (1.32 Å for H, and at least 2.4 Å for metals) and no surface tensions. The values in a vacuum are on the same structures. There most ions with two or more negative charges don't bind their last electrons, which only the basis holds in. CCSD(T) is a composite estimate of its basis limit in a vacuum, with ωB97M-V's solvation energy added: Hartree–Fock in quadruple zeta, MP2's correlation extrapolated from triple and quadruple zeta (both by PySCF), and Psi4's DLPNO-CCSD(T) less its local MP2 in triple zeta, with its normal cut-offs, but for a tight one on pairs and looser ones on triples. The bases are jun-cc-pV(n+d)Z for H, B to F and Al to Cl, cc-pwCVnZ for the d block, and aug-cc-pwCVnZ less its highest diffuse shell for the heavier p block, with core potentials from Cu on. The d block's outer cores and the heavier p block's d shells are correlated, and other cores are frozen. On 14 small reactions of ours, the local approximation was 0.014 eV (0.6% of their mean size) from canonical CCSD(T) on average, and at most 0.04 eV (3%), and bound every complex a little too weakly. The local approximation can err more for a metal's oxo ions than for other species. On seven such reactions it was within 0.04 eV of canonical CCSD(T) for four, and off by 1.0, 2.2 and 2.3 powers of ten for the rest, the last being for HMnO₄'s pKa with no outer waters, which it puts at −2.0 against the canonical −4.3 (about 50% off).", "water": "With outer waters, a water molecule's chemical potential is the step from (H₂O)₁₂ to (H₂O)₁₃, by the means of about 16 searches of each. Without them, it's that of one molecule in the continuum, at 55.34 mol/L.", "properties": "Charges, spins and Wiberg's bond orders are of ωB97M-V's orbitals in SMD, in intrinsic atomic orbitals that are built on the free atoms' Hartree–Fock orbitals. The frontier levels are that calculation's too, where the lowest empty one is often a diffuse state, and the dipole is about the centre of mass.", "tests": "Of 464 species that were searched again with twice the starts, 13 came out over 14 kJ/mol lower with outer waters, which is 2.5 powers of ten in a constant, and 13 as much higher. The largest fall was 25 kJ/mol. Of 925 searches of outer waters on ions that had several, 1 ended over 25 kJ/mol above their middle one, or the lower of two. Such a stray is left out, but wouldn't be noticed in a complex with a ligand, which nearly always has only one. In 189 reactions with no outer waters, ωB97M-V/def2-QZVPPD was 2.9 kJ/mol from the main method on average (4.2% of their free energies' mean size). In 189 reactions with no outer waters, ωB97M-V by Psi4 was 0.9 kJ/mol from the main method on average (1.3% of their free energies' mean size).", "runs": "The runs below include those on rival forms, whose warnings needn't apply to the forms that are used."}, "results": [{"model": "with 12 outer waters", "equation": "[MoO₃(OH)]⁻ + C₆H₆O ⇌ [MoO₃(C₆H₅O)]⁻ + H₂O", "known_error": "We found too few measured constants of this sort to check it. As a rough guide, this is the check of our binding constants. Against 553 binding constants that were measured, or follow from measured constants, ωB97M-V's values with 12 outer waters were 2.5 powers of ten off on average (50% of their mean size), with a mean error of +1.8.", "scatter": "Independent searches of one solute's outer waters scatter by about 6 kJ/mol, which here is a standard deviation of about 1.3 in the value.", "log₁₀ K of exchange": {"ωB97M-V": -0.8, "PBE0-D3(BJ)": -2.1, "r²SCAN-D4": -2.0, "CCSD(T)": 0.5}, "agreement": "The 4 methods differ in sign, and span 2.6. They share the structures and the model of the water, whose errors aren't in that spread."}, {"model": "with no outer waters", "equation": "[MoO₃(OH)]⁻ + C₆H₆O ⇌ [MoO₃(C₆H₅O)]⁻ + H₂O", "known_error": "We found too few measured constants of this sort to check it. As a rough guide, this is the check of our binding constants. Against 553 binding constants that were measured, or follow from measured constants, ωB97M-V's values with no outer waters were 9.3 powers of ten off on average (185% of their mean size), with a mean error of +9.3.", "log₁₀ K of exchange": {"ωB97M-V": -2.4, "PBE0-D3(BJ)": -1.9, "r²SCAN-D4": -2.1, "LC-ωPBE-D3(BJ)": -2.0, "CCSD(T)": -1.1}, "agreement": "The 5 methods agree in sign, and span 1.3, or 54% of ωB97M-V's value. They share the structures and the model of the water, whose errors aren't in that spread.", "in_another_continuum": {"ωB97M-V in C-PCM": -2.1}}], "free_energy's_parts_kJ_per_mol": {"ωB97M-V energy in a vacuum": -26.6, "ωB97M-V SMD solvation": 22.5, "B3LYP-D4 nuclear motion, with spin and symmetry": 17.7, "total with no outer waters": 13.6, "ωB97M-V change to the model with outer waters": -9.0, "total with 12 outer waters": 4.6}, "species": [{"species": "[MoO₃(OH)]⁻", "spin": "singlet", "coordination_number": 4, "shape": "tetrahedral", "bonds_to_the_centre": [{"donor": "O", "B3LYP-D4_lengths_Å": [1.736, 1.738, 1.738], "ωB97M-V_bond_orders": [1.5, 1.48, 1.48]}, {"donor": "OH", "B3LYP-D4_lengths_Å": [1.916], "ωB97M-V_bond_orders": [0.71]}], "ωB97M-V_charges_e": {"Mo": 1.88, "O, on average": -0.81, "OH": -0.45}, "most_positive_proton": {"on": "O", "ωB97M-V_charge_e": 0.415, "B3LYP-D4_bond_length_Å": 0.972}, "ωB97M-V_levels_eV": {"highest filled": -10.364, "lowest empty": 0.836}, "ωB97M-V_dipole_D": 4.85, "ωB97M-V_SMD_solvation_energy_kJ_per_mol": -283.3, "CCSD_T1_diagnostic": 0.0261, "B3LYP-D4_zero_point_energy_kJ_per_mol": 55.8, "symmetry_number": 3, "searched": {"relaxations by the learned potential": 528, "constitutions ranked by DFT": 25, "forms that DFT began to relax": 13}, "its_clusters_with_outer_waters": [{"hydrogen_bonds_given_to_the_outer_waters": 1, "hydrogen_bonds_taken_from_them": 7, "ωB97M-V_charge_on_them_e": -0.24, "B3LYP-D4_bonds_to_the_centre_Å": {"O": [1.742, 1.743, 1.754], "OH": [1.863]}, "ωB97M-V_chemical_potential_less_that_with_no_outer_waters_kJ_per_mol": 3.2}, {"hydrogen_bonds_given_to_the_outer_waters": 1, "hydrogen_bonds_taken_from_them": 6, "ωB97M-V_charge_on_them_e": -0.2, "B3LYP-D4_bonds_to_the_centre_Å": {"O": [1.74, 1.747, 1.747], "OH": [1.873]}, "ωB97M-V_chemical_potential_less_that_with_no_outer_waters_kJ_per_mol": 5.3}, {"hydrogen_bonds_given_to_the_outer_waters": 1, "hydrogen_bonds_taken_from_them": 6, "ωB97M-V_charge_on_them_e": -0.19, "B3LYP-D4_bonds_to_the_centre_Å": {"O": [1.739, 1.747, 1.748], "OH": [1.872]}, "ωB97M-V_chemical_potential_less_that_with_no_outer_waters_kJ_per_mol": 5.3}]}, {"species": "C₆H₆O", "spin": "singlet", "most_positive_proton": {"on": "O", "ωB97M-V_charge_e": 0.419, "B3LYP-D4_bond_length_Å": 0.97}, "ωB97M-V_most_negative_donor's_charge_e": -0.57, "ωB97M-V_levels_eV": {"highest filled": -8.625, "lowest empty": 1.173}, "ωB97M-V_dipole_D": 1.96, "ωB97M-V_SMD_solvation_energy_kJ_per_mol": -23.2, "CCSD_T1_diagnostic": 0.0111, "B3LYP-D4_zero_point_energy_kJ_per_mol": 273.9, "symmetry_number": 1, "searched": {"relaxations by the learned potential": 132, "constitutions ranked by DFT": 1, "forms that DFT began to relax": 1}, "its_clusters_with_outer_waters": [{"hydrogen_bonds_given_to_the_outer_waters": 1, "hydrogen_bonds_taken_from_them": 2, "ωB97M-V_charge_on_them_e": 0.02, "ωB97M-V_chemical_potential_less_that_with_no_outer_waters_kJ_per_mol": 15.0}, {"hydrogen_bonds_given_to_the_outer_waters": 1, "hydrogen_bonds_taken_from_them": 2, "ωB97M-V_charge_on_them_e": 0.0, "ωB97M-V_chemical_potential_less_that_with_no_outer_waters_kJ_per_mol": 13.9}, {"hydrogen_bonds_given_to_the_outer_waters": 1, "hydrogen_bonds_taken_from_them": 2, "ωB97M-V_charge_on_them_e": 0.0, "ωB97M-V_chemical_potential_less_that_with_no_outer_waters_kJ_per_mol": 15.1}]}, {"species": "[MoO₃(C₆H₅O)]⁻", "spin": "singlet", "coordination_number": 4, "shape": "tetrahedral", "bonds_to_the_centre": [{"donor": "phenolic O of C₆H₅O", "B3LYP-D4_lengths_Å": [1.917], "ωB97M-V_bond_orders": [0.66]}, {"donor": "O", "B3LYP-D4_lengths_Å": [1.736, 1.737, 1.737], "ωB97M-V_bond_orders": [1.5, 1.5, 1.5]}], "ωB97M-V_charges_e": {"Mo": 1.86, "C₆H₅O": -0.48, "O, on average": -0.8}, "ωB97M-V_levels_eV": {"highest filled": -8.607, "lowest empty": 0.877}, "ωB97M-V_dipole_D": 10.56, "ωB97M-V_SMD_solvation_energy_kJ_per_mol": -253.3, "CCSD_T1_diagnostic": 0.0216, "B3LYP-D4_zero_point_energy_kJ_per_mol": 269.8, "symmetry_number": 3, "searched": {"relaxations by the learned potential": 352, "constitutions ranked by DFT": 28, "forms that DFT began to relax": 18}, "B3LYP-D4_harmonic_wavenumbers_cm⁻¹": "35i 29 68 171 188 232 260 308 313 338 421 488 517 621 661 703 780 837 863 864 885 924 944 994 1009 1021 1043 1095 1151 1176 1263 1321 1361 1477 1513 1632 1643 3177 3183 3191 3197 3203", "B3LYP-D4_atoms_Å": "Mo 0.000 0.000 0.000; O -0.689 -1.789 -0.020; C -0.658 -2.866 -0.847; C -0.014 -2.821 -2.094; C -0.008 -3.956 -2.910; C -0.637 -5.135 -2.495; C -1.278 -5.172 -1.251; C -1.292 -4.045 -0.426; H 0.477 -1.899 -2.417; H 0.495 -3.914 -3.880; H -0.628 -6.019 -3.137; H -1.773 -6.087 -0.916; H -1.789 -4.063 0.547; O -0.677 0.916 -1.311; O 1.728 -0.024 -0.171; O -0.436 0.726 1.517", "its_clusters_with_outer_waters": [{"hydrogen_bonds_given_to_the_outer_waters": 0, "hydrogen_bonds_taken_from_them": 5, "ωB97M-V_charge_on_them_e": -0.25, "B3LYP-D4_bonds_to_the_centre_Å": {"phenolic O of C₆H₅O": [1.895], "O": [1.731, 1.744, 1.744]}, "ωB97M-V_chemical_potential_less_that_with_no_outer_waters_kJ_per_mol": 1.2}], "the_first_cluster's_B3LYP-D4_atoms_Å": "Mo 0.000 0.000 0.000; O 0.861 -1.688 0.022; C 1.626 -2.453 -0.804; C 2.273 -1.901 -1.919; C 3.069 -2.716 -2.728; C 3.222 -4.076 -2.435; C 2.564 -4.620 -1.324; C 1.763 -3.816 -0.508; H 2.154 -0.839 -2.141; H 3.573 -2.281 -3.594; H 3.846 -4.710 -3.068; H 2.672 -5.682 -1.089; H 1.248 -4.229 0.360; O -1.344 -0.056 -1.111; O 1.106 1.223 -0.527; O -0.558 0.365 1.612; O 3.598 -1.649 2.041; H 2.847 -2.231 2.313; H 4.181 -2.203 1.469; O 1.552 -3.238 2.948; H 1.845 -3.682 3.758; H 0.828 -2.624 3.241; O -0.356 -1.470 3.741; H 0.178 -0.930 4.368; H -0.493 -0.870 2.977; O 0.892 2.079 3.333; H 0.429 1.526 2.668; H 1.827 2.156 3.022; O 3.595 2.173 2.735; H 3.819 1.450 3.368; H 3.678 1.728 1.861; O -0.744 0.648 -3.778; H -0.957 0.424 -2.847; H -0.779 -0.205 -4.238; O 3.688 0.575 0.444; H 2.831 0.804 0.029; H 3.506 -0.226 0.995; O 3.986 -0.097 4.333; H 3.083 -0.085 4.720; H 3.923 -0.705 3.561; O 1.321 0.184 5.215; H 1.110 0.488 6.111; H 1.132 0.956 4.613; O 5.226 -2.972 0.233; H 4.650 -3.540 -0.303; H 5.385 -2.176 -0.332; O 5.528 -0.626 -1.189; H 4.872 -0.110 -0.657; H 6.380 -0.193 -1.028; O -1.430 -2.628 -2.457; H -1.430 -1.770 -1.991; H -0.492 -2.870 -2.502"}], "run_times": ["a search by a learned potential (OrbMol-v2, with a cheap continuum), with single points by B3LYP-D4 in C-PCM water in PySCF, 3 runs (3 to 15 atoms): 18 to 106 s each on 8 vCPUs (AMD EPYC).", "relaxation of the likeliest forms by B3LYP-D4 in C-PCM water, in PySCF, 6 runs (3 to 13 atoms): 17 to 194 s each on 4 vCPUs (AMD EPYC).", "a search by a learned potential (OrbMol-v2, with a cheap continuum), with single points and forces by B3LYP-D4 in C-PCM water in PySCF, 2 runs (15 to 25 atoms): 166 to 880 s each on 8 vCPUs (AMD EPYC).", "a search by a learned potential (OrbMol-v2, with a cheap continuum and a closed-shell stand-in for the centre), with single points by B3LYP-D4 in C-PCM water in PySCF (15 atoms): 79 s on 8 vCPUs (AMD EPYC).", "a search by a learned potential (OrbMol-v2, with a cheap continuum and a closed-shell stand-in for the centre), with single points and forces by B3LYP-D4 in C-PCM water in PySCF, 2 runs (15 to 25 atoms): 181 to 678 s each on 8 vCPUs (AMD EPYC, Intel Xeon).", "vibrations by B3LYP-D4 in C-PCM water, in PySCF, 3 runs (3 to 13 atoms): 5 to 254 s each on 4 vCPUs (AMD EPYC).", "def2-TZVPD single points in PySCF, in four functionals in SMD water, and in ωB97M-V also in C-PCM and a vacuum, 6 runs (3 to 16 atoms): 11 to 962 s each on 4 vCPUs (AMD EPYC).", "a search for forms with more bound waters by a learned potential (OrbMol-v2, with a cheap continuum), with single points by B3LYP-D4 in C-PCM water in PySCF, 2 runs (12 to 22 atoms): 43 to 125 s each on 8 vCPUs (AMD EPYC).", "a search of outer waters by a learned potential (OrbMol-v2, with a cheap continuum), 7 runs (42 to 52 atoms): 500 to 1,398 s each on 32 vCPUs (AMD EPYC, Intel Xeon).", "relaxation with outer waters by B3LYP-D4 in C-PCM water, in PySCF, 11 runs (42 to 52 atoms): 419 to 1,334 s each on 16 vCPUs (AMD EPYC, Intel Xeon).", "a search of outer waters by a learned potential (OrbMol-v2, with a cheap continuum), with a closed-shell stand-in for the centre, 4 runs (42 to 52 atoms): 408 to 1,176 s each on 32 vCPUs (AMD EPYC, Intel Xeon).", "vibrations with outer waters by B3LYP-D4 in C-PCM water, in PySCF, 8 runs (42 to 52 atoms): 1,588 to 2,759 s each on 32 vCPUs (AMD EPYC, Intel Xeon).", "def2-TZVPD single points in PySCF, in three functionals in SMD water, 6 runs (42 to 49 atoms): 581 to 793 s each on 16 vCPUs (AMD EPYC).", "relaxation of the likeliest forms by B3LYP-D4 in C-PCM water, in PySCF, 2 runs (25 atoms): 1,038 to 1,204 s each on 8 vCPUs (AMD EPYC).", "vibrations by B3LYP-D4 in C-PCM water, in PySCF (16 atoms): 187 s on 16 vCPUs (AMD EPYC).", "def2-TZVPD single points in PySCF, in three functionals in SMD water (52 atoms): 1,030 s on 32 vCPUs (AMD EPYC)."]}